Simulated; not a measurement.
{"property": "core-level binding energies and their shifts (XPS)", "surface": "bare CoSi₂(111), ending in a Si–Co–Si trilayer", "species": "F (fluorine atom), adsorbed whole. It is bonded to 1 Si of the surface.", "structure_from": "r²SCAN+rVV10 in our DFT code relaxed it, after a search with a learned potential. It's the lowest structure found in which the adsorbate stays whole, and its reactions, which may lead lower, weren't searched for. In that functional it lies at -4.95 eV from the clean slab and the free adsorbate.", "series": ["Core levels after adsorption of single atoms on bare CoSi₂(111), ending in a Si–Co–Si trilayer, changing the element", "Core levels after adsorption of the radicals CH3, NH2, OH and F on bare CoSi₂(111), ending in a Si–Co–Si trilayer, changing the element", "Core levels after adsorption of F on bare silicides and aluminides, changing the compound"], "slab": "The slab was cut from the bulk crystal, with 3 Si–Co–Si trilayers. The lowest is held at the bulk's places. Here its cell has 54 Si, 27 Co and F in all, on 1.10 nm², which makes 0.91 of the added species per nm².", "definition": "A binding energy is the energy that takes one electron out of that atom's core shell, with the other electrons relaxed and the nuclei held, as in the main line of an X-ray photoelectron spectrum (XPS). It counts from the Fermi level. For a shift from a gas, the clean face's work function is added. A shift is this line less the other, so that a positive one is a higher binding energy. Its initial-state part is the change in the depth of the shell's Kohn–Sham level without a hole, and its final-state part is the rest, which is negative where the hole is better screened. Satellites, multiplets and vibrations are left out.", "method": "Plane-wave PAW DFT in VASP 6.6.1, in r²SCAN, RPBE and PBEsol, all on that one structure, with a cutoff of 450 eV, real-space projectors, Gaussian smearing of 0.15 eV, a shifted 3×3 mesh, and the Coulomb kernel cut off across the vacuum. The PAW files are Si_GW, Co and F. Each energy is the difference of two self-consistent total energies, with and without the hole (ΔSCF). The hole is spherical and has no spin, and the rest of the core is frozen. The runs have no spin. The electron goes to the Fermi level. Our own classical correction, for a charge and its mirror image with the calculated dipole, takes out the repulsion of the hole's periodic images. Charges are Bader's, from critic2, and count the hole's own. They're only a rough guide to a shift, since a hole makes its atom's basin swell, and the border between two atoms of one element moves easily. So a species' gain of Bader electrons overstates what the hole draws from the slab, most of all where its atom is bonded to the surface. A bond here is a distance within about 0.4 Å of the sum of two covalent radii.", "scale": "The calculation gives only differences, so each functional is made to match one measured line of each element, which no shift depends on: F 1s at 694.31 eV in HF gas (as given by Beach, 1985); Si 2p3/2 at 107.1 eV in SiH4 gas (our estimate from the 107.3 eV that Ozaki et al., 2016 give for Si 2p, which we take for the doublet's centre); Co 2p3/2 at 778.06 eV from the Fermi level in CoTe₂ (as given by Shelke et al., 2025).", "known_errors": "Our lab check was on faces of metals, clean and with atoms or small molecules. r²SCAN missed 19 measured shifts of the substrate's own top atoms by 0.07 eV on average, or 20% of their mean size (RPBE by 0.06 eV and PBEsol by 0.06 eV), and by 0.1 at most, and had the right sign in 15 of the 15 of 0.2 eV or more. It missed 34 binding energies by 0.20 eV on average, or 0.05% (RPBE by 0.26 eV and PBEsol by 0.27 eV), and by 0.7 at most. In a change of those from one species or surface to another it missed by 0.29 eV, or 23% of the changes' mean size. That met our own marks. It had no case like this one, with such a species on this sort of substrate, so these values' errors may be larger. The scale of Co is set in a metallic crystal, and carries over to other materials less well. On such scales r²SCAN's binding energies of gases were off from measurements by -0.1 to +0.1 eV for Sn, -1.2 to -0.3 eV for Ti, -1.1 to -0.3 eV for Cr, +0.3 to +0.4 eV for Fe and +0.2 to +0.9 eV for Co (at most 0.3%), and no other element was tested. A distance between such a line and another element's has that error too, and shifts between like compounds should be surer. On the molecules by which we chose the PAW files, r²SCAN's shifts differed on average from those of all-electron PySCF, whose whole core relaxes, by 0.03 eV for F (3%; 8 molecules; 0.01 eV in the final-state part alone), 0.18 eV for Si (7%; 6 molecules; 0.11 eV in the final-state part alone) and 0.04 eV for Co (5%; 2 molecules; 0.17 eV in the final-state part alone). In tests on Al, Cu or Ru, a line moved by 0.02 eV on average and 0.07 at most with the holes twice as far apart, at the same coverage (6 holes, in PBEsol); by 0.01 eV on average and 0.02 at most with a finer k-mesh (6 holes, in PBEsol); by 0.04 eV on average and 0.14 at most with a cutoff of 600 eV and exact projectors (6 holes, in r²SCAN). At the top of a tall species the holes' distance moved one by 0.11 eV. No thicker slab of a metal was tested. No shift of a surface species from a free molecule was checked against measurements, and such a one also has the error of the face's vacuum level. The lines are for this coverage, and include the field of the species in the other cells. In three PBEsol tests outside metals, a quarter of the coverage moved a line by 0.14 to 0.37 eV, or 14 to 27% of the species' change to the vacuum level. A line also depends on its structure: bonds 0.02 Å shorter moved one molecule's Hf 4f by 0.22 eV.", "substrate": {"about": "Its own lines are of a hole in a supercell of 81 atoms of the bulk crystal, at the slab's calculated lattice. The scales' crystals have lattices of their own, so even a pure metal's line can differ a little from the one that sets its scale.", "binding_energy_eV": {"Co 2p3/2": {"r²SCAN": 778.54, "RPBE": 778.61, "PBEsol": 778.59}, "Si 2p3/2": {"r²SCAN": 99.39, "RPBE": 99.5, "PBEsol": 99.58}}, "clean_face's_work_function_eV": {"r²SCAN": 5.29, "RPBE": 5.06, "PBEsol": 5.2}, "work_function_with_the_species_in_r²SCAN_eV": 5.43}, "lines": [{"line": "F 1s", "atom": "F1", "which_is": "F, bonded to Si of the surface", "atoms_like_it_with_itself": 1, "bond_lengths_ang": {"surface Si": [1.61]}, "height_over_the_clean_face's_outermost_heavy_atom_ang": 1.5, "binding_energy_eV": {"r²SCAN": 684.57, "RPBE": 684.58, "PBEsol": 684.64}, "shifts": [{"from": "free HF's F bonded to H", "eV": {"r²SCAN": -4.45, "RPBE": -4.67, "PBEsol": -4.47}, "initial-state_part_in_r²SCAN_eV": 0.21, "final-state_part_in_r²SCAN_eV": -4.66}], "in_r²SCAN": {"bader_charge_without_and_with_the_hole_e": [-0.85, -0.08], "species'_gain_of_bader_electrons_with_the_hole": 0.23, "correction_for_the_hole's_images_already_included_eV": -0.02}}, {"line": "Si 2p3/2", "atom": "Si2", "which_is": "surface Si bonded to 3 Co and 3 Si, and to F of the species", "atoms_like_it_with_itself": 1, "bond_lengths_ang": {"Co": [2.31, 2.31, 2.31], "Si": [2.57, 2.57, 2.58], "species F": [1.61]}, "height_over_the_clean_face's_outermost_heavy_atom_ang": -0.1, "binding_energy_eV": {"r²SCAN": 99.74, "RPBE": 99.81, "PBEsol": 99.87}, "shifts": [{"from": "the substrate's own line", "eV": {"r²SCAN": 0.35, "RPBE": 0.31, "PBEsol": 0.3}, "initial-state_part_in_r²SCAN_eV": 0.22, "final-state_part_in_r²SCAN_eV": 0.13}], "in_r²SCAN": {"bader_charge_without_and_with_the_hole_e": [1.18, 0.41], "correction_for_the_hole's_images_already_included_eV": 0.0}}], "agreement_of_the_functionals": {"shifts_whose_sign_they_agree_on": 2, "shifts_whose_sign_they_disagree_on": 0, "their_mean_span": "0.14 eV, or 6% of the shifts' mean size"}, "clean_face's_top_atoms'_binding_energies_in_r²SCAN_eV": ["Si bonded to 3 Co and 3 Si, 0.0 Å deep: 98.54", "Si bonded to 4 Co and 3 Si, 1.4 Å deep: 99.23", "Si bonded to 4 Co, 2.9 Å deep: 99.33"], "structure": {"about": "In Å, with z along the outward normal. The atoms with lines are numbered, and the rest of the species and the slab's nearest atoms follow.", "cell_ang": [[11.259, 0.0, 0.0], [-5.629, 9.75, 0.0], [0.0, 0.0, 20.0]], "atoms": ["F1 0.00 0.00 0.00", "Si2 0.00 0.00 -1.61", "Co 0.01 -2.19 -2.34", "Co -1.89 1.09 -2.35", "Co 1.90 1.09 -2.34", "Si 0.01 2.18 -2.97", "Si -1.88 -1.10 -2.97", "Si 1.90 -1.10 -2.96"]}, "run_times": ["the ground state of a slab in VASP, in PBEsol and then RPBE and then r²SCAN (82 atoms): 1,158 s on 16 vCPUs (AMD EPYC).", "a core hole of a slab in VASP, in PBEsol and then RPBE and then r²SCAN, 2 runs (82 atoms): 1,522 to 1,595 s each on 16 vCPUs (AMD EPYC)."]}